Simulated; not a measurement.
{"formula": "K2CoSe2", "space_group": "Ibam", "property": "lattice thermal conductivity", "of": {"temperature_K": 600}, "method": {"name": "the phonons' Boltzmann equation with three-phonon, four-phonon and isotope scattering but none by spins, and wave-like tunnelling between branches, on forces from r²SCAN+rVV10", "program": "The DFT code, phono3py 4.13 and FourPhonon 1.3, with our own scripts for the force constants", "known_error": "In our tests near 300 K, some in PBEsol, crystals that were too anharmonic for this method or had imaginary modes came out at 0.3 to 4 times the measured value."}, "notes": ["The crystal is taken as perfectly ordered, and any mixing of its elements on one kind of site, as in a solid solution, would usually lower the conductivity, and greatly if their masses differ widely.", "The forces are those of the antiferromagnetic state that was calculated, at 0 K. Heat that the spins carry is left out, and so is their scattering of phonons. That scattering would lower the lattice's part, above all where the spins are disordered. In our test at 300 K, MnF₂, MnO and MnTe, and NiO and Fe₂O₃ with a U, came out at 0.7 to 1.4 times their measured conductivities, but Cr₂O₃ at 3.4 times.", "Wavevectors q are in the reciprocal axes of the conventional cell. After ≡ comes the shortest equivalent one.", "The remaining notes are on the crystal's structure and ground state.", "Without a U, the gap in r²SCAN+rVV10 of a compound with moments on an open d shell can be several times too narrow.", "r²SCAN+rVV10 can choose the wrong magnetic order, or give one to a crystal that really has none."], "caution": "Some of these results are doubtful; see the notes after them.", "structure": {"cell": {"a": 6.852, "b": 13.048, "c": 6.302}, "sites": [["K", "8j", 0.1692, 0.3551, 0], ["Co", "4a", 0, 0, 0.25], ["Se", "8j", 0.1871, 0.1033, 0]], "relaxed_in": "r²SCAN+rVV10", "starting_structure": "a calculated one from the Materials Project"}, "values": {"conductivity_W_per_m_K": null}, "ground_state": {"method": "r²SCAN+rVV10", "program": "dft", "energy_above_hull_meV_per_atom": 0, "magnetic_order": "antiferromagnetic"}, "notes_on_the_results": {"notes": ["The conductivity isn't settled, since in displacements as large as thermal motion's at 600 K the cubic forces are 37.4% of the harmonic ones, and we trust force constants of the lattice at rest only up to 30%. Its phonons' widths are on average 7.0% of their frequencies. The fitted force constants give no imaginary phonon.", "The solution itself came to 0.70 W/(m K), as a mean over directions. That and the figures below may be far off, and count as no values. In our tests, crystals that were too anharmonic mostly came out at 0.4 to 0.9 times their measured conductivities, but CuI at 4 times. The force constants were fitted to the forces in 128 randomly displaced supercells, with Born charges found by perturbation theory with PBEsol+U, on the crystal as relaxed in that, with a U of 3.32 eV on Co.", "By direction, the solution came to 0.61 W/(m K) along a, 0.50 along b and 0.98 along c.", "The heat capacity is 1.46 MJ/(m³ K). In displacements as large as classical thermal motion's, the cubic forces are 37% of the harmonic ones. The strongest bonds set that figure, which says little of a loosely held atom. Over all the modes, most of which carry little heat, the phonons' widths are on average 7.0% of their frequencies, and would be 4.5% without four-phonon scattering. Four-phonon collisions make 18% of the scattering of those that carry the heat.", "Half of the heat is carried by phonons below 33 cm⁻¹, and nine tenths below 85, in a spectrum that reaches 244 and whose widest gap runs from 196 to 212. Half is carried by free paths of over 8.0 nm, in modes that hold 1.1% of the heat capacity. Half is carried by phonons that are faster than 1.7 km/s, and half by those that live longer than 3.7 ps. These medians follow whichever modes still carry the heat, so more scattering can raise them.", "By frequency, in steps of 20 cm⁻¹ from zero, the shares of the heat are 26, 35, 21, 7, 5 and 3%, with 4% above 120. By branch, counted from the lowest at each wavevector, the first 6 carry 29, 27, 25, 4, 2 and 2%, and the other 24 together 12%.", "These are the 8 modes with the largest shares of the heat on this mesh of 990 wavevectors, each with its number of equivalent wavevectors, its frequency, speed and lifetime, and their joint share: branch 3 at q = (1/9, 1/5, 1/11), ×8, 29 cm⁻¹, 3.1 km/s, 8.0 ps, 2.4%; branch 1 at q = (1/9, 0, 0), ×2, 8 cm⁻¹, 1.6 km/s, 77 ps, 2.1%; branch 2 at q = (0, 0, 1/11), ×2, 9 cm⁻¹, 1.9 km/s, 57 ps, 1.9%; branch 2 at q = (0, 1/5, 0), ×2, 8 cm⁻¹, 1.5 km/s, 86 ps, 1.9%; branch 2 at q = (1/9, 0, 0), ×2, 10 cm⁻¹, 1.9 km/s, 47 ps, 1.8%; branch 1 at q = (1/9, 0, 1/11), ×4, 11 cm⁻¹, 1.6 km/s, 38 ps, 1.8%; branch 3 at q = (1/9, 0, 1/11), ×4, 26 cm⁻¹, 3.5 km/s, 8.2 ps, 1.7%; branch 1 at q = (0, 1/5, 1/11), ×4, 12 cm⁻¹, 1.7 km/s, 34 ps, 1.7%. The modes nearest Γ also stand for the longer waves that the mesh misses, so their shares, and those of the lowest frequencies, depend on the mesh. The four-phonon rates are sampled at random, so the lifetime and share of a mode that is scattered mostly that way can be far off.", "It would be 20% higher without four-phonon scattering, the same with one isotope of each element, and the same by relaxation times. Tunnelling between modes gives 21% of it, or 0.14 W/(m K), which is left out of the shares of the heat above. Our own correction for the longest sound waves, which phono3py's mesh samples poorly, gives 9% of the conductivity. In grains of 100 nm, whose walls scatter every phonon, it is 0.61 W/(m K), or 87% as much. That includes 0.15 W/(m K) of tunnelling, which was calculated again with the walls' scattering added to the modes' widths. Of the heat in those grains, tunnelling aside, half is carried below 38 cm⁻¹ and nine tenths below 90, and the lowest three branches carry 77%. With tunnelling, the conductivity within such a grain is 0.51 W/(m K) along a, 0.43 along b and 0.87 along c. Tunnelling isn't calculated again for the mean values without four-phonon scattering and with one isotope of each element, but is held at 0.14 W/(m K).", "By the fitted force constants, the lowest optical mode at Γ is 64 cm⁻¹, with 96% of its kinetic energy on Se; and the lowest mode of the waves that double the cell, at the zone-boundary point q = (0, 0, 1) ≡ (0, 1, 0), is 21 cm⁻¹, moving the atoms mostly along c, with 56% of its kinetic energy on Se, 22% on K and 22% on Co. Under 40 cm⁻¹ the fit can be off by tens of cm⁻¹, and can hide a weak instability. A mode can be low because its atoms are heavy, so these shares needn't show which atom is held most loosely.", "At 600 K its phonons are strongly damped. Heat then also shifts their frequencies, which is left out, and can change the value by a third or more.", "A separate calculation of its harmonic spectrum, by frozen waves, found no imaginary mode at its own wavevectors."]}, "run_times": {"this_property": ["Drawing of randomly displaced supercells: 2 s on 4 vCPUs (AMD EPYC).", "r²SCAN+rVV10 single point, 132 runs (spin-polarised): from 12 s (30 atoms, 2×2×2 k-mesh) to 68 s (50 atoms, 12 k-points) on 16 vCPUs (AMD EPYC), summing to 66 min.", "PBEsol+U single point, 5 runs (10 atoms, spin-polarised): from 8 s (16 k-points, light settings) to 26 s (128 k-points) on 4 vCPUs (AMD EPYC), summing to 72 s.", "PBEsol+U search for the lowest filling of the orbitals, 2 runs (10 atoms, 16 k-points, spin-polarised, light settings): 10 to 27 s each on 4 vCPUs (AMD EPYC).", "PBEsol+U relaxation (10 atoms, 32 k-points, spin-polarised, 4 steps): 22 s on 4 vCPUs (AMD EPYC).", "PBEsol+U single point with band energies, 2 runs (10 atoms, 128 k-points, spin-polarised): 15 s (bands at 60 k-points) and 20 s (bands at 57 k-points) on 16 vCPUs (AMD EPYC).", "PBEsol+U single point with band energies (10 atoms, 128 k-points, bands at 30 k-points, spin-polarised): 39 s on 4 vCPUs (AMD EPYC).", "PBEsol+U DFPT permittivity and Born charges with their ground state (10 atoms, 48 k-points, further k-points of its own for the field's response, spin-polarised): 56 s on 16 vCPUs (AMD EPYC).", "phono3py and FourPhonon, phonon Boltzmann transport with three-phonon scattering and randomly sampled four-phonon processes, after a fit of force constants to given forces (10 atoms, 990 three-phonon q-points): 3.1 min on 16 vCPUs (Intel Xeon).", "Together these used 19 vCPU-hours."]}}